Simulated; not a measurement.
{"formula": "CsCrBr3", "space_group": "C2/c", "property": "magnetic ground state among collinear orders", "method": {"name": "r²SCAN+U+rVV10 (U = 1 eV on Cr)", "program": "dft", "known_error": "On oxides and halides with a U in our tests, it told rightly whether a magnet has a net moment or is an antiferromagnet in 158 of 184, missed measured ordered moments by 0.3 μB on average, and gave an order to 10 of 11 that really have none. Its competing phases and elements may have used one too. Put on one zero, their energies agreed within 0.13 meV per atom in nine of ten, but about one magnetic run in fifty ended in another state."}, "notes": ["The moments are spins alone, and a site's is that within a sphere whose radius is about 0.4 of its atom's shortest bond.", "A label such as Br2 counts that element's sites, in the structure's order.", "In our tests on five chlorides and bromides, the gap in r²SCAN with a U was up to 1.5 eV too narrow.", "With a U, an order of the d orbitals can distort a crystal far more than it really does."], "caution": "Some of these results are doubtful; see the notes after them.", "structure": {"cell": {"a": 7.595, "b": 12.89, "c": 6.448, "beta": 92.05}, "sites": [["Cs", "4e", 0, 0.3364, 0.25], ["Cr", "4a", 0, 0, 0], ["Br", "4e", 0, 0.8428, 0.25], ["Br", "8f", 0.2474, 0.0852, 0.2187]], "relaxed_in": "r²SCAN+U+rVV10 (U = 1 eV on Cr)", "starting_structure": "a measured one from the Crystallography Open Database"}, "values": {"magnetic_order": "antiferromagnetic", "kind_of_order_is_decided_in_this_method": true, "net_moment_μB_per_formula_unit": 0.0, "site_moments_μB": {"Cr": [3.55, -3.55], "Br2": [0.04, -0.04]}, "list_of_orders": [{"order": "spins opposed in all of the Cr–Cr pairs at 3.26 Å and all at 7.47 Å", "energy_meV_per_magnetic_atom": -27}, {"order": "the ground state's order (spins opposed in all of the Cr–Cr pairs at 3.26 Å and none at 7.47 Å)", "energy_meV_per_magnetic_atom": -27}, {"order": "spins opposed in half of the Cr–Cr pairs at 3.26 Å and none at 7.47 Å", "energy_meV_per_magnetic_atom": -14.2}, {"order": "spins opposed in half of the Cr–Cr pairs at 3.26 Å and all at 7.47 Å", "energy_meV_per_magnetic_atom": -14.2}, {"order": "parallel spins", "energy_meV_per_magnetic_atom": 0}]}, "ground_state": {"method": "r²SCAN+U+rVV10", "program": "dft", "energy_above_hull_meV_per_atom": 0}, "notes_on_the_results": {"notes": ["By their coarse meshes of k-points, the list's energies can be several meV off.", "The crystal's relaxation began in space group P6_3mc with 10 atoms in the primitive cell, and didn't keep that symmetry.", "Spins are opposed in all of the Cr–Cr pairs at 3.22 Å. The spins form alternating (001) layers, 3.2 Å apart.", "This is the lowest state found from six collinear starts. The list's distances and energies, per Cr, are from rougher runs with fewer k-points, on the structure relaxed from parallel spins. With the two compared states relaxed and with the full k-points, this state lies 28 meV per Cr below parallel spins. The order that is lowest in the list has no final run to set against this one, so the pattern of the opposed spins is in doubt. The list leaves out further states, from +0.1 up.", "The electrons with a U may settle in several states, and this is the lowest that a search found in this cell. The orbitals with a U have less symmetry than the starting structure, and the atoms were free to follow. A run that starts from free atoms' orbitals, with high parallel spins, ends instead in a metal. Before DFT's relaxation, which may have begun from a structure that a learned potential had relaxed, that lies 18 meV per atom above the lowest state that a search of the orbitals finds."]}}